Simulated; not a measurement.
{"formula": "Ba3GeO5", "space_group": "P-43m", "property": "large polarons", "method": {"name": "r²SCAN, by Fröhlich's model and Feynman's solution of it, from the band masses, the Born charges and the vibrations at Γ", "program": "dft", "known_error": "In our tests on six simple semiconductors and halides, the electrons' coupling lay within 20% of the value that follows from measurements in five (listed by Devreese, arXiv:cond-mat/0004497) and was half of it in CuCl (whose measured phonon we took from memory), and holes, edges of d or f bands and compounds of Pb, Bi or Po weren't tested."}, "notes": ["Masses are in electron masses, at the polar phonons' energy from each band edge, and α is the Fröhlich coupling. The model leaves out short-range forces, which can trap a carrier whatever its α.", "The remaining notes are on the crystal's structure and ground state.", "The gap in r²SCAN is typically 20 to 30% too narrow, by our tests."], "caution": "Some of these results are doubtful; see the notes after them.", "structure": {"cell": {"a": 5.57}, "sites": [["Ba", "3c", 0, 0.5, 0.5], ["Ge", "1a", 0, 0, 0], ["O", "1b", 0.5, 0.5, 0.5], ["O", "4e", 0.1828, 0.1828, 0.1828]], "relaxed_in": "r²SCAN", "starting_structure": "a calculated one from the Open Quantum Materials Database"}, "values": {"electron_frohlich_coupling": 2.64, "electron_polaron_binding_meV": 123, "electron_polaron_mass_m_e": 0.71, "hole_frohlich_coupling": 6.19, "hole_polaron_binding_meV": null, "hole_polaron_mass_m_e": null, "mean_longitudinal_polar_phonon_meV": 45}, "ground_state": {"method": "r²SCAN", "program": "dft", "energy_above_hull_meV_per_atom": 73, "magnetic_order": "none"}, "notes_on_the_results": {"notes": ["ε∞ is 3.43 and ε₀ is 15.9, and 1/ε∞ − 1/ε₀, as a mean over directions, is 0.229. The longitudinal polar modes that screen most lie between 33 and 92 meV.", "Electrons, at Γ: the conductivity mass is 0.42, and α uses ⟨√m⟩² = 0.42. Summed over the polar modes, α is 2.64, and with a mean phonon of 45 meV the length √(ħ/2mω) is 14.2 Å. The polaron is bound by 123 meV, and its mass is 0.71.", "Holes, at Γ: the conductivity mass is 1.5, and α uses ⟨√m⟩² = 2.3, over 3 bands. Summed over the polar modes, α is 6.19, and with a mean phonon of 45 meV the length √(ħ/2mω) is 6.1 Å. The polaron is bound by 314 meV, and its mass is 48. With the band's anisotropy, the coupling is taken to add to the polaron's mass as α = 8.05 would in a round band. The bands' mixing, which is left out, would make the polaron heavier. By direction and band, the masses run from about 0.40 to 18 or more, so one mass stands for them only roughly. The polaron's binding and mass count as no value, since so strongly coupled a carrier may well trap itself and hop, which a large polaron's model doesn't describe.", "The remaining notes are on the crystal's structure and ground state.", "The crystal lies 73 meV per atom above another structure of this formula, one from the Materials Project in space group P4/ncc."]}, "run_times": {"this_property": ["r²SCAN DFPT Γ-point phonons, permittivity and Born charges with their ground state (9 atoms, 5×5×5 k-mesh, further k-points of its own for the field's response): 27 s on 16 vCPUs (Intel Xeon).", "r²SCAN single point with band energies (9 atoms, 54 k-points, bands at 49 k-points): 16 s on 4 vCPUs (Intel Xeon).", "Together these used 8.3 vCPU-minutes."]}}